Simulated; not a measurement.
{"formula": "Mn2CoSb", "space_group": "Imm2", "property": "Bader charges", "method": {"name": "r²SCAN, with Bader's analysis of the density", "program": "our DFT code", "known_error": "In our tests on over 100 crystals, our DFT code's and VASP's mean charges of an element differed by 0.01 e in the median, and by about 0.3 e at most, in perchlorates, where our DFT code's match a calculation with all the electrons."}, "notes": ["A Bader charge is not an oxidation state: in a salt it's usually smaller, and in an alloy it also counts how the atoms share the space.", "Our own script averages the atoms' charges, and gives any maximum of the density on a bond between two like atoms of a non-metal or metalloid to those atoms.", "Electrons between the atoms, as in an electride, count as an atom's unless the density has a maximum there.", "The values leave out spin–orbit coupling.", "The remaining notes are on the crystal's structure and ground state.", "r²SCAN puts the magnetic metals Cr, Fe and Co too low in energy beside many of their compounds, so one that has been made can seem unstable, most of all where that element is among its competing phases.", "r²SCAN can give a metal moments that are too large, or that the real one lacks, and can choose the wrong order.", "r²SCAN's large moments on Mn made several metals' volumes over 5% too large in our tests."], "caution": "The crystal's structure or ground state is in some doubt; see the notes after the results.", "values": {"mean_charges_e": {"Mn": 0.43, "Co": -0.21, "Sb": -0.65}, "mean_basin_volumes_Å3": {"Mn": 12.5, "Co": 13.9, "Sb": 21.7}}, "structure": {"cell": {"a": 3.857, "b": 3.98, "c": 7.893}, "sites": [["Mn", "2a", 0, 0, 0], ["Mn", "2b", 0, 0.5, 0.2524], ["Co", "2a", 0, 0, 0.5149], ["Sb", "2b", 0, 0.5, 0.7556]], "relaxed_in": "r²SCAN", "starting_structure": "a calculated one from the Materials Project"}, "ground_state": {"method": "r²SCAN", "program": "our DFT code", "energy_above_hull_meV_per_atom": 215, "magnetic_order": "antiferromagnetic"}, "notes_on_the_results": {"notes": ["The remaining notes are on the crystal's structure and ground state.", "The crystal's relaxation began in space group F-43m with 4 atoms in the primitive cell, and didn't keep that symmetry.", "Against the structure on which the magnetic orders were first compared, the lowest one's relaxation strains the crystal by up to 23.7% and shifts atoms by up to 0.06 Å."]}, "run_times": {"this_property": ["Our DFT code, r²SCAN single point with Bader charges (8 atoms, 770 k-points, spin-polarised): 33 s on 16 vCPUs (AMD EPYC)."]}}